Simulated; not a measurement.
{"formula": "V2AlC", "space_group": "P6_3/mmc", "property": "dilute substitutional solute", "of": {"solute": "Se"}, "method": {"name": "r²SCAN supercell, relaxed in a fixed cell and corrected for its strain", "program": "dft", "known_error": "In pure non-magnetic metals, plain r²SCAN missed 22 measured heats of solution by 0.13 eV on average and up to 0.5, 32 changes of volume by 0.6 Å³ and up to 3.8, with transition metals' the worst, and 18 bindings with a vacancy by 0.07 eV and up to 0.2, and all three heats at saturation were 0.3 to 0.7 eV too high; no compound was checked."}, "notes": ["One atom of Se took the place of one of Al or C or V in a supercell of 96 atoms that repeats every 10.0 Å, and the atoms were relaxed in the fixed cell. Each of three unlike sites was calculated.", "No site between the atoms was calculated. Each relaxation kept its starting symmetry, so a lower form with less would have been missed. Zero-point motion and the entropy of vibrations are left out."], "values": {"replaces": "Al", "heat_of_solution_from_its_element_eV": 0.44, "chemical_potential_of_the_replaced_atom_for_that_heat_from_its_element_eV": -0.67, "heat_of_solution_at_saturation_eV": 2.25, "change_of_volume_Å3_per_solute_atom": -0.3}, "structure": {"cell": {"a": 2.885, "c": 13.116}, "sites": [["V", "4f", "1/3", "2/3", 0.5856], ["Al", "2c", "1/3", "2/3", 0.25], ["C", "2a", 0, 0, 0]], "relaxed_in": "r²SCAN", "starting_structure": "a calculated one from the Materials Project"}, "ground_state": {"method": "r²SCAN", "program": "dft", "energy_above_hull_meV_per_atom": 0, "magnetic_order": "none"}, "notes_on_the_results": {"notes": ["Its heat of solution on Al is 0.44 eV, counted from trigonal Se (space group P3_121). That is for the growth of the host that favours the solute most, with a chemical potential, counted from the element at 0 K, of −0.67 eV for Al, in equilibrium with solid V₂C from the Materials Project. It would be 2.68 eV on C and 4.44 eV on V, in the growth that favours each. So those differences aren't site preferences. In a growth in which the host is poorest in Al, the Se prefers the site of Al to that of C by 2.34 eV. In a growth in which the host is poorest in C, the Se prefers the site of Al to that of C by 1.93 eV. In a growth in which the host is poorest in V, the Se prefers the site of Al to that of C by 2.75 eV. At saturation the heat on Al is 2.25 eV, with chemical potentials, counted from the elements at 0 K, of −1.46 eV for Se and −0.32 eV for Al, in equilibrium with solid V₁₂Al₃C₈ from the Materials Project, solid Al₂Se₃ from the Materials Project and solid VSe from the Materials Project. The higher that is, the less dissolves.", "Relaxing moves the nearest atoms: 6 V by 0.06 Å inwards on average; 6 Al by 0.12 Å outwards on average. By the cell's stress and the host's bulk modulus, each atom of Se would shrink the crystal by 0.3 Å³, or 2% of a mean atom's volume. No moment was put on the solute."]}, "run_times": {"this_property": ["Choice of a supercell: 2 s on 16 vCPUs (Intel Xeon).", "r²SCAN single point, 3 runs (8 atoms, 2,160 k-points): 7 to 13 s each on 4 vCPUs, summing to 32 s.", "r²SCAN single point, 4 runs (96 atoms): from 89 s (18 k-points, spin-polarised) to 3.5 min (180 k-points) on 16 vCPUs (AMD EPYC), summing to 9.7 min.", "r²SCAN single point, 2 runs (96 atoms): 4 s (18 k-points, spin-polarised) and 5 s (180 k-points) on one H100 GPU.", "r²SCAN relaxation in a fixed cell, 5 runs (96 atoms, 18 k-points): from 28 s (4 steps) to 2.2 min (10 steps) on 16 vCPUs (AMD EPYC), summing to 5.9 min.", "r²SCAN relaxation in a fixed cell (96 atoms, 18 k-points, 6 steps): 2.2 min on 4 vCPUs (AMD EPYC).", "Together these used 4.4 vCPU-hours and 9 s of an H100.", "Its runs, timed or not, include those on the perfect crystal, but not any shared ones behind its elements' energies and its competing phases."]}}